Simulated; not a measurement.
{"formula": "LaFe9Ge4", "space_group": "I4/mcm", "property": "electric field gradients and quadrupole couplings", "method": {"name": "r²SCAN", "program": "dft", "known_error": "In our tests on 74 crystals, none a known magnet or with a U, 83 quadrupole couplings lay typically 10% from the measured ones, but small ones can be far off, and in four salts with nearly degenerate d orbitals Fe's Mössbauer splittings were mostly 1.6 to 3 times too large."}, "notes": ["The gradients are for atoms at rest. Vzz is the tensor's principal value of largest size. A coupling is the size of eQVzz/h, for the isotope's tabulated quadrupole moment Q (Stone, IAEA, INDC(NDS)-0833, 2021). A site's number counts its element's sites in the structure's order.", "The gradients are those of the magnetic state, whose order, uneven filling of the orbitals or slight distortion can give a site a gradient or an asymmetry that the structure's symmetry forbids. Where it makes a site's atoms differ, the largest is given. An NQR line leaves out the hyperfine field of that order, which would split it.", "The remaining notes are on the crystal's structure and ground state.", "r²SCAN puts the magnetic metals Cr, Fe and Co too low in energy beside many of their compounds, so one that has been made can seem unstable, most of all where that element is among its competing phases.", "r²SCAN can give a metal moments that are too large, or that the real one lacks, and can choose the wrong order."], "caution": "Some of these results are doubtful; see the notes after them.", "values": {"sites": {"La": {"Vzz_1e21_V_per_m2": -4.31, "asymmetry": 0.0, "Vzz_axis": "along c", "isotope": "139La", "quadrupole_coupling_size_MHz": 21.5, "highest_NQR_line_MHz": 4.61}, "Fe1": {"Vzz_1e21_V_per_m2": 8.06, "asymmetry": 0.74}, "Fe2": {"Vzz_1e21_V_per_m2": -3.68, "asymmetry": 0.34}, "Fe3": {"Vzz_1e21_V_per_m2": -5.1, "asymmetry": 0.09}, "Ge": {"Vzz_1e21_V_per_m2": -6.01, "asymmetry": 0.95, "isotope": "73Ge", "quadrupole_coupling_size_MHz": 28.5, "highest_NQR_line_MHz": 4.38}}}, "structure": {"cell": {"a": 8.232, "c": 12}, "sites": [["La", "4a", 0, 0, 0.25], ["Fe", "4d", 0, 0.5, 0], ["Fe", "16k", 0.0623, 0.2041, 0], ["Fe", "16l", 0.1109, 0.6109, 0.3248], ["Ge", "16l", 0.1814, 0.6814, 0.1255]], "relaxed_in": "r²SCAN", "starting_structure": "a calculated one from the Alexandria database"}, "ground_state": {"method": "r²SCAN", "program": "dft", "energy_above_hull_meV_per_atom": 38, "magnetic_order": "ferromagnetic"}, "notes_on_the_results": {"notes": ["At Fe1, Fe2, Fe3 and Ge, a coarser mesh of k-points may change the gradient by up to a quarter, or by 0.04 × 10²¹ V/m² where it is small.", "Where the asymmetry is near 1, Vzz's sign and axis say little."]}, "run_times": {"this_property": ["r²SCAN single point with electric field gradients, 2 runs (28 atoms, spin-polarised): 43 s (5×5×5 k-mesh) and 61 s (245 k-points) on 16 vCPUs (AMD EPYC)."]}}